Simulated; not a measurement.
{"formula": "Nb9WO25", "space_group": "C2", "property": "band gap", "method": {"name": "HSE06, without phonons or spin–orbit coupling", "program": "dft", "known_error": "We have no test on such magnets, and in our tests on 44 magnetic insulators of 3d metals HSE06 missed the measured gap by 0.7 eV on average."}, "notes": ["The least direct gap is taken within one spin.", "HSE06 with spin–orbit coupling isn't set up here for magnets.", "Spin–orbit coupling, which is left out, may change this gap.", "An atomic sphere holds only a third to three quarters of a 4d or 5d ion's spin.", "Coordinates of k are in the reciprocal axes of the conventional cell.", "The remaining notes are on the crystal's structure and ground state.", "r²SCAN+U can choose the wrong magnetic order, or give one to a crystal that really has none."], "caution": "Some of these results are doubtful; see the notes after them.", "values": {"band_gap_eV": 0.12, "gap_type": "indirect", "valence_top_at": "zone-boundary point k = (1, 0, −1)", "conduction_bottom_at": "Γ", "least_direct_gap_eV": 0.16, "least_direct_gap_at": "Γ", "band_gap_with_spin_orbit_eV": null, "sizes_of_the_largest_moments_within_atomic_spheres_μB": {"Nb": 0.17}}, "structure": {"cell": {"a": 22.495, "b": 3.821, "c": 15.907, "beta": 135}, "sites": [["Nb", "2a", 0, 0, 0], ["Nb", "4c", 0.0968, 0.9741, 0.3178], ["Nb", "4c", 0.1243, 0.9631, 0.8076], ["Nb", "4c", 0.1833, 0.4779, 0.559], ["Nb", "4c", 0.2209, 0.9673, 0.1242], ["W", "2b", 0, 0.2204, 0.5], ["O", "2a", 0, 0.4793, 0], ["O", "4c", 0.0157, 0.97, 0.7371], ["O", "4c", 0.0498, 0.9763, 0.1672], ["O", "4c", 0.0573, 0.4738, 0.4832], ["O", "4c", 0.0741, 0.9672, 0.6314], ["O", "4c", 0.1111, 0.4737, 0.3633], ["O", "4c", 0.1173, 0.9721, 0.0675], ["O", "4c", 0.1486, 0.4666, 0.8076], ["O", "4c", 0.159, 0.9744, 0.5104], ["O", "4c", 0.1769, 0.9675, 0.9639], ["O", "4c", 0.213, 0.973, 0.3899], ["O", "4c", 0.2214, 0.4705, 0.7057], ["O", "4c", 0.2479, 0.9675, 0.859]], "relaxed_in": "r²SCAN+U (U = 3 eV on W)", "starting_structure": "a guess, made by putting other elements into another crystal's structure, and relaxing or resizing it with learned potentials"}, "ground_state": {"method": "r²SCAN+U", "program": "dft", "energy_above_hull_meV_per_atom": 0, "band_gap_eV": 0.0, "band_gap_with_spin_orbit_eV": 0.0, "magnetic_order": "ferromagnetic"}, "notes_on_the_results": {"notes": ["Both edges belong to the majority spin.", "HSE06 can hold up moments and open a false gap in a compound of a 4d or 5d metal that is really a metal, as many ruthenates and molybdates are.", "The remaining notes are on the crystal's structure and ground state.", "The lowest calculated mixture of competing phases rests on the fitted energy of W, with which that metal's compounds are usually off by 0.1 eV for each of its atoms, and seldom by over 0.3. Alloys and other metal-rich compounds of W are left out in r²SCAN+U, and one of them might lower the mixture.", "The ground state's Fermi level lies about 0.2 eV above a gap of about 2.7 eV, with 1 electron between them for every 35 atoms. A functional without exact exchange, or a high symmetry, can spread out a carrier that the real crystal traps.", "The crystal comes out as a metal with its U, which suits insulators: a U favours moments, and an order of charges or orbitals that would open a gap can be missed."]}, "run_times": {"this_property": ["HSE06 single point with band energies, 2 runs (35 atoms, 48 k-points, spin-polarised): 4.5 min (bands at 5 k-points) and 6.1 min (bands at 9 k-points) on 32 vCPUs (Intel Xeon).", "PBEsol+U single point, 2 runs (35 atoms, 5 k-points, spin-polarised): 16 to 22 s each on 4 vCPUs.", "PBEsol+U search for the lowest filling of the orbitals (35 atoms, 5 k-points, spin-polarised, light settings): 32 s on 4 vCPUs (AMD EPYC).", "HSE06 single point with band energies, unfinished (35 atoms, 48 k-points, bands at 9 k-points, spin-polarised): 10 h on 32 vCPUs (Intel Xeon).", "Together these used 326 vCPU-hours."]}}